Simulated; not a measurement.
{"formula": "La2Pt4AgSn3", "space_group": "P-4m2", "property": "relaxed structure and formation energy", "method": {"name": "r²SCAN", "program": "our DFT code", "known_error": "On alloys and other crystals with few anions or none in our tests, it missed measured formation enthalpies by 0.05 eV per atom and volumes by 1.5% on average. Its competing phases and elements may have used any of our builds. Put on one zero, their energies agreed within 0.13 meV per atom in nine of ten, but about one magnetic run in fifty ended in another state."}, "notes": ["A learned potential took the relaxation's first steps, and DFT finished it. No distortion of lower symmetry was looked for, except any that an order of spins or orbitals brings, so the crystal may be unstable against one.", "The values with spin–orbit coupling rest on a further run, with no atom moved. All the others leave it out. In our tests on six compounds, our DFT code and VASP differed by 0.01 eV per atom on average in the coupling's effect on the formation energy.", "The hull is built from a list of measured and predicted phases of these elements, in the same method. Most of those were relaxed by a learned potential and then loosely by DFT, which in a few left the potential's cell as it was.", "In our tests the cohesive energies of 22 transition metals missed by 0.4 eV per atom on average, and a compound carries its elements' errors in proportion.", "The states at the Fermi level are averaged over about 0.1 eV.", "A label such as Pt1 counts that element's sites, in the structure's order.", "The formation energy is relative to double hcp La, fcc Pt, fcc Ag and grey Sn.", "Our list of phases has no other structure of this formula, so none was compared.", "r²SCAN puts grey tin, the reference for Sn, about 0.1 eV per atom too far below white tin, the metal (against the real difference in Mehl et al., arXiv:2010.07168). So a metal's formation energy can be about 0.1 eV too high for each Sn atom, as our fit to measured intermetallics also finds, with a wide scatter. That changes its energy above the hull only where elemental Sn is a competing phase."], "structure": {"cell": {"a": 4.551, "c": 10.817}, "sites": [["La", "2g", 0, 0.5, 0.254], ["Pt", "1a", 0, 0, 0], ["Pt", "1b", 0.5, 0.5, 0], ["Pt", "2g", 0, 0.5, 0.6351], ["Ag", "1c", 0.5, 0.5, 0.5], ["Sn", "1d", 0, 0, 0.5], ["Sn", "2g", 0, 0.5, 0.8731]], "relaxed_in": "r²SCAN", "before_relaxation": {"source": "a calculated one from the Alexandria database", "space_group": "P-4m2", "cell": {"a": 4.56, "c": 10.956}, "sites": [["La", "2g", 0, 0.5, 0.2548], ["Pt", "1a", 0, 0, 0], ["Pt", "1b", 0.5, 0.5, 0], ["Pt", "2g", 0, 0.5, 0.6374], ["Ag", "1c", 0.5, 0.5, 0.5], ["Sn", "1d", 0, 0, 0.5], ["Sn", "2g", 0, 0.5, 0.8732]]}}, "values": {"formation_energy_eV_per_atom": -0.865, "energy_above_hull_meV_per_atom": 56, "cohesive_energy_eV_per_atom": 5.19, "band_gap_eV": 0.0, "states_at_fermi_level_per_eV_per_atom": 0.51, "unenhanced_sommerfeld_coefficient_mJ_per_K2_per_mol_of_atoms": 1.21, "density_g_per_cm3": 11.28, "volume_Å3_per_atom": 22.4, "magnetic_order": "none", "formation_energy_with_spin_orbit_eV_per_atom": -0.838, "band_gap_with_spin_orbit_eV": 0.0, "states_at_fermi_level_with_spin_orbit_per_eV_per_atom": 0.53, "dimensions_of_bonding": 3, "is_polar": false, "nearest_neighbours_Å": {"Pt–Sn": 2.57, "Pt–Ag": 2.7, "La–Pt": 3.43}, "neighbours": {"La": "8 Pt (4 at 3.43 and 4 at 3.57 Å), 6 Sn at 3.50 Å and 2 Ag at 3.50 Å [1 more Sn at 4.12 Å]", "Pt1 and Pt2": "4 Sn at 2.66 Å, 4 Pt at 3.22 Å and 4 La at 3.57 Å", "Pt3": "3 Sn (1 at 2.57 and 2 at 2.70 Å), 2 Ag at 2.70 Å and 4 La at 3.43 Å", "Ag": "4 Pt at 2.70 Å, 4 Sn at 3.22 Å and 4 La at 3.50 Å [distorted cuboctahedron]", "Sn1": "4 Pt at 2.70 Å, 4 Ag at 3.22 Å and 4 La at 3.50 Å [distorted cuboctahedron]", "Sn2": "5 Pt (1 at 2.57 and 4 at 2.66 Å) and 4 La at 3.50 Å [1 more La at 4.12 Å]"}, "lowest_mixture_of_other_formulas": [{"formula": "LaPt2Sn2", "space_group": "P2_1/c", "share_of_atoms": 0.719, "formation_energy_eV_per_atom": -0.991, "structure_is_by_analogy": true}, {"formula": "La7Pt16", "space_group": "I-42m", "share_of_atoms": 0.144, "formation_energy_eV_per_atom": -1.148, "structure_is_by_analogy": true}, {"formula": "Ag", "share_of_atoms": 0.1}, {"formula": "LaPtSn", "space_group": "P-62m", "share_of_atoms": 0.037, "formation_energy_eV_per_atom": -1.159, "structure_is_from": "the Materials Project"}], "energy_above_that_mixture_meV_per_atom": 56}, "notes_on_the_results": {"notes": ["No lower state came from starting with parallel or opposed spins."]}, "run_times": {"relaxation_and_ground_state": ["The learned potential PET-MAD, first guess at the structure, which DFT may not use (10 atoms): 15 s on 4 vCPUs (AMD EPYC).", "Our DFT code, r²SCAN single point, 8 runs: from 13 s (10 atoms, 144 k-points, light settings) to 51 s (20 atoms, 72 k-points, spin-polarised, light settings) on 4 vCPUs (AMD EPYC), summing to 3.4 min.", "Our DFT code, r²SCAN single point, 2 runs (20 atoms, 72 k-points, spin-polarised, light settings): 22 to 31 s each on 16 vCPUs (AMD EPYC).", "Our DFT code, r²SCAN relaxation (10 atoms, 196 k-points, 6 steps): 16 s on 16 vCPUs (AMD EPYC).", "Our DFT code, r²SCAN single point with band energies (10 atoms, 196 k-points, bands at 121 k-points): 14 s on 16 vCPUs (AMD EPYC).", "Our DFT code, r²SCAN single point with density of states (10 atoms, 147 k-points, 1,176-point k-mesh for the density of states): 21 s on 16 vCPUs (AMD EPYC).", "Our DFT code, r²SCAN+SOC single point with density of states (10 atoms, 147 k-points, 1,176-point k-mesh for the density of states): 46 s on 16 vCPUs (AMD EPYC).", "Together these used 55 vCPU-minutes."]}}